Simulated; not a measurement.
{"molecule": "CrH2", "what": "The cross section and rate for the ionisation of chromium dihydride by electrons, with its polarisability, in the gas", "formula": "H2Cr", "about": "Each species is calculated as one molecule in vacuum, in its lowest form found. Molecules are chosen to fill series, and some have never been made.", "series": ["The ions of MH2, in the gas", "The ions of CrX2, in the gas"], "method": {"structure": "The lowest form found of the neutral, a quintet, from starts that the learned potential OrbMol-v2 proposed. It was relaxed in ωB97X-D3(BJ), in PySCF.", "cross_section": "The binary-encounter-Bethe (BEB) model of Kim and Rudd (Phys. Rev. A 50, 3954), a formula with no fitted constant, on the binding and kinetic energies of Hartree–Fock orbitals from PySCF 2.15.1. Those are in def2-TZVP. The level with the largest share (72%) of the orbital that ωB97X-D3(BJ)'s ion lacks is moved to ωB97M-V's vertical ionisation energy, as is any that lies above that, and the others keep Hartree–Fock's energies, which are often too deep. The rates depend strongly on those levels, so they're rougher than the peak. It's the total over all the ions that a collision gives, but leaves out excitation followed by autoionisation. Orbitals of like energies are listed together. Atoms beyond Ne have that basis uncontracted, and SBKJC core potentials, after Huo and Kim (Chem. Phys. Lett. 319, 576). Ionisation from those cores is left out.", "on_G₀W₀'s_levels": "The same sum, on ωB97X-D3(BJ)'s orbitals in that basis, with their binding energies from PySCF's G₀W₀ (density-fitted, by analytic continuation), and with no level moved. Each estimates a band of the photoelectron spectrum, without spin–orbit coupling, though beyond about 20 eV a real band often breaks up into satellites. Levels that DFT puts deeper than 40 eV only keep DFT's energies, and are marked so. A level's make-up is Löwdin's, in the free atoms' orbitals. Each spin has levels of its own, which only roughly stand for the ion's multiplets.", "dipole_and_polarisability": "ωB97M-V without its VV10 term, in PySCF, with all electrons in x2c-TZVPPall and diffuse functions. The polarisability is the electronic part alone, from the dipole in small static fields."}, "checks_against_measurements": ["On 1 measured peak cross section of a transition metal's compound, BEB on Hartree–Fock's levels is off by 0.30 Å² (2.0%), but that is too few to judge. BEB on G₀W₀'s levels is off by 9.7%.", "The rates, and the cross sections away from the peak, aren't checked.", "On 23 measured first photoelectron bands of transition metals' compounds (mostly closed shells), G₀W₀ is off by a mean of 0.25 eV (2.6%) and at most 0.7 eV, which passes the limit of 5% that was set beforehand. Their deeper levels aren't checked.", "On 16 measured polarisabilities (of hydrides, halides, three metallocenes and OsO4), ωB97M-V is off by a mean of 0.31 Å³ (3.6%), which passes the limit of 6% that was set beforehand, as do its trends. It had no case like this one, so this counts as unchecked."], "doubts": ["Some of these results are doubtful; see the notes after them."], "vertical_ionisation_energy_eV": {"ωB97M-V": 8.74, "PBE0-D3(BJ)": 8.8, "r²SCAN-D4": 8.81, "B2GP-PLYP-D3(BJ)": 8.8, "CCSD(T)": 8.78}, "Hartree–Fock_orbitals_[binding_eV,kinetic_eV,electrons]": [[10.0, 20.1, 1], [10.0, 31.3, 1], [10.3, 28.9, 1, "moved to the ionisation energy"], [11.2, 14.4, 1], [13.7, 126.9, 1], [13.9, 145.5, 2], [14.8, 141.1, 1], [53.9, 82.7, 1], [55.5, 82.6, 2], [65.7, 84.0, 3], [91.0, 45.4, 1], [99.9, 45.8, 1]], "BEB_cross_section_Å²": {"10 eV": 0.124, "12 eV": 0.678, "15 eV": 1.61, "20 eV": 2.88, "30 eV": 4.25, "50 eV": 5.04, "70 eV": 5.09, "100 eV": 4.86, "200 eV": 3.89, "500 eV": 2.36, "1000 eV": 1.46}, "its_peak": {"eV": 62, "Å²": 5.11}, "BEB_rate_coefficient_for_Maxwellian_electrons_m³_per_s": {"kT = 2 eV": {"value": 3.1e-16, "with_the_methods'_highest_and_lowest_ionisation_energies": [3.1e-16, 3.1e-16]}, "kT = 3 eV": {"value": 2.1e-15, "with_the_methods'_highest_and_lowest_ionisation_energies": [2.1e-15, 2.1e-15]}, "kT = 5 eV": {"value": 1.1e-14, "with_the_methods'_highest_and_lowest_ionisation_energies": [1.1e-14, 1.1e-14]}, "kT = 10 eV": {"value": 4.6e-14, "with_the_methods'_highest_and_lowest_ionisation_energies": [4.6e-14, 4.6e-14]}}, "on_G₀W₀'s_levels": {"G₀W₀_levels_[binding_eV,kinetic_eV,electrons,make-up]": [[9.0, 84.4, 1, "52% Cr 3d, 30% Cr 4s"], [9.7, 142.1, 2, "98% Cr 3d"], [9.8, 28.0, 1, "80% H 1s"], [10.0, 137.0, 1, "93% Cr 3d"], [10.2, 53.7, 1, "57% H 1s, 40% Cr 3d"], [10.8, 16.5, 1, "66% H 1s, 26% Cr 4s"], [11.2, 63.5, 1, "44% Cr 3d, 41% H 1s"], [49.5, 82.3, 3, "100% Cr 3p", "DFT's"], [54.5, 83.5, 3, "100% Cr 3p", "DFT's"], [79.8, 45.1, 1, "99% Cr 3s", "DFT's"], [84.3, 45.5, 1, "99% Cr 3s", "DFT's"]], "BEB_cross_section_Å²": {"10 eV": 0.0686, "12 eV": 0.648, "15 eV": 1.64, "20 eV": 2.9, "30 eV": 4.31, "50 eV": 5.27, "70 eV": 5.48, "100 eV": 5.37, "200 eV": 4.45, "500 eV": 2.77, "1000 eV": 1.73}, "its_peak": {"eV": 74, "Å²": 5.48}, "BEB_rate_coefficient_for_Maxwellian_electrons_m³_per_s": {"kT = 2 eV": 2.9e-16, "kT = 3 eV": 2e-15, "kT = 5 eV": 1.1e-14, "kT = 10 eV": 4.7e-14}, "agreement": "Its first level, at 8.97 eV, is 3% above ωB97M-V's vertical ionisation energy. Its peak is 7% above that on Hartree–Fock's levels, and its rate at kT = 3 eV is 2% below theirs."}, "in_ωB97M-V": {"dipole_moment_D": 3.66, "mean_polarisability_Å³": 6.67}, "atoms_in_ωB97X-D3(BJ)_Å": "Cr 0.000 0.000 0.000; H -0.189 -1.631 0.165; H 1.342 0.580 0.766", "notes_on_the_results": {"doubts": ["In ωB97M-V, CrH2⁺ at the neutral's structure is a mixture of spins (⟨S²⟩ is 4.09, against 3.75 for a pure quartet), and no energy is corrected for that."]}, "run_times": ["ωB97X-D3(BJ) relaxations of a neutral species, with its vibrations, and its single points in four functionals and with spin–orbit coupling, and its ions at that structure, its Hartree–Fock orbitals and its dipole in small fields, in PySCF (3 atoms): 162 s on 4 vCPUs (Intel Xeon).", "ωB97X-D3(BJ) single points of a neutral and its cation, with the neutral's Hartree–Fock orbitals and G0W0 levels, in PySCF (3 atoms): 14 s on 4 vCPUs (AMD EPYC)."]}